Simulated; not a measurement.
{"formula": "RhCu2Zn6", "space_group": "C2/m", "property": "optical response and colour of a metal", "method": {"name": "r²SCAN", "program": "dft", "known_error": "In our tests on 21 metals, its reflectance near 633 nm missed the measured one by 4 percentage points in the median, but by 19 to 28 in copper, TiN and AuAl₂, and in an earlier test by 38 in VN."}, "notes": ["The spectrum is that of independent particles, without local fields or spin–orbit coupling. The free electrons' damping isn't calculated, but taken as 0.1 eV. The transitions between bands are smeared by 0.1 eV, and their lifetimes, which would smooth peaks and dips, are left out.", "A reflectance is a flat surface's at normal incidence, and the colour is that of its mirror reflection in daylight. They and ε are means over polarisations. The film is free-standing and has that mean ε, and the sunlight is AM1.5G. The sphere is far smaller than the wavelength, and a value for a range is a mean over photon energy.", "r²SCAN puts the filled d bands of Cu too high, so any transitions from them begin too low, in a true metal by some tenths of an eV.", "The lowest plasmon is taken as the first energy at which ε₁ rises through zero with an ε₂ under 2, or under 5 if that zero is sharp. The strongest peak of energy loss can lie far higher. Over 8 eV ε₁ often grazes zero, so the plasmon can be many eV wide, and another zero could have counted. Its energy hasn't been tested against measurement."], "values": {"unscreened_plasma_energy_of_free_electrons_eV": 6.52, "least_unscreened_plasma_energy_over_polarisations_eV": 5.88, "polarisation_of_plasmon_and_onset": "in the direction in which the crystal conducts best", "lowest_plasmon_eV": 12.85, "interband_onset_eV": null, "reflectance_percent": {"450 nm": 63, "550 nm": 62, "633 nm": 61, "650 nm": 62}, "permittivity_at_633_nm": {"ε1": -6.8, "ε2": 20}, "interband_ε2": {"0.5 eV": 102, "0.75 eV": 58, "1 eV": 35, "1.25 eV": 22, "1.5 eV": 19, "2 eV": 19, "3 eV": 12, "5 eV": 6.3}, "plasmonic_quality_−ε1/ε2_at_633_nm": 0.35, "colour_CIELAB": {"L*": 83, "a*": 0, "b*": 0, "C*": 0}, "sunlight_absorbed_by_an_opaque_piece_percent": 29, "daylight_through_a_10_nm_film_percent": 22, "width_of_hyperbolic_range_eV": 0.0, "absorption_of_a_small_sphere_in_water_um2_per_um3": {"400 to 700 nm": 15, "700 to 1350 nm": 3.9}, "mean_interband_ε2_from_800_to_2500_nm": 42}, "structure": {"cell": {"a": 8.269, "b": 3.785, "c": 7.947, "beta": 107.75}, "sites": [["Rh", "2a", 0, 0, 0], ["Cu", "4i", 0.323, 0, 0.773], ["Zn", "4i", 0.0057, 0, 0.3274], ["Zn", "4i", 0.333, 0, 0.4409], ["Zn", "4i", 0.3375, 0, 0.1054]], "relaxed_in": "r²SCAN", "starting_structure": "a calculated one from the Alexandria database"}, "ground_state": {"method": "r²SCAN", "program": "dft", "energy_above_hull_meV_per_atom": 78, "magnetic_order": "none"}, "notes_on_the_results": {"notes": ["The free electrons' plasma energy is 6.52 eV (7.6 at 30° from a, 6.0 along b and 5.9 at 47° from c). The plasmon is given for light polarised in the direction in which the crystal conducts best. With the transitions between bands, the lowest plasmon lies at 12.85 eV, where that polarisation's ε₁ rises through zero and ε₂, with the free electrons' part, is 1.3.", "For light polarised in the direction in which the crystal conducts best, the ε₂ of the transitions between bands is already over 1 at 0.3 eV, the lowest energy that is looked at, so no onset is given. A clear window, in which it stays under 1 just above the plasmon, is looked for only where the plasmon lies under 5 eV.", "At 633 nm, depending on the polarisation, the reflectance runs from 58 to 68%, a contrast of 10 points.", "The absorption of a small sphere of it in water has no strong, clear peak between 0.5 and 5 eV, but rises to 81 μm² per μm³ by 5 eV. The sphere's plasmon needs ε₁ near −3.5 and a small ε₂."]}, "run_times": {"this_property": ["r²SCAN single point with independent-particle optics (9 atoms, 576 k-points, 288-point k-mesh for the optics, 108 bands, k·p interpolation between the k-points): 2.2 min on 4 vCPUs (AMD EPYC)."]}}